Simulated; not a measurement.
{"material": "amorphous SiO₂/largely crystalline HfO₂ with an oxide layer of 75% Ta and 25% Zr", "family": "dipole layers between amorphous silica and largely crystalline hafnia", "design": {"dopant": "Zr", "codopant": "Ta", "share": 75}, "added_cations_1e14_per_cm2": {"Ta": 5.44, "Zr": 1.81}, "method": "Learned potentials made this structure. NEP89 quenched the two films, and PET-MAD relaxed them, and then, with every mass set to 25 u, melted the middle of the stack at 5000 K, held it at 3200 K for 4.5 ps, cooled it to 1400 K in 9 ps and then to 100 K, and relaxed it. r²SCAN at 500 eV (PAW, Γ point, dipole correction) then relaxed it for up to 12 steps, towards 0.12 eV/Å. Atoms tagged 0 stayed where the potentials put them, and those tagged 2 moved as one body. The undoped stacks' and crystalline oxides' values were calculated beforehand in the DFT code, with the same PAW files. A threshold shift is the vacuum step of a blank, which is the same stack with a layer of HfO₂, less this stack's.", "check_against_measurements": "This method missed its check: for six elements, differences between mean shifts were 0.32 V off, where 0.25 was allowed and predicting no change gives 0.44. That supports a large change's direction, and not its size. The other quantities are unchecked. No measured shift was compared for Zr.", "limits": "There is no silicon channel, gate metal or fixed charge, and the layer was put at the interface by hand. The potentials have no explicit long-range electrostatics. PET-MAD's energies favour large dipoles more than r²SCAN's do, so it probably exaggerates differences between layers. The slab's free faces can set its gap. The melt's height is fixed by an assumed volume for each oxide, which the added thickness mostly repeats.", "note": "This is one small glass. Its step scatters from glass to glass by 0.6 to 1.2 V, depending on the layer, so only the mean of many is a prediction. A state's shares are as the DFT code divides it among the atoms, and another division would give other shares.", "zero_of_the_shifts": "The blank only adds HfO₂ to HfO₂, which should shift nothing, yet its vacuum step lies 0.26 ± 0.05 V from that of the stack with no layer, for an unknown cause. So the zero of these shifts is unsure by about that much, and those from the blank were mostly more negative than the measured ones. This layer's mean shift is negative from the blank and positive from the stack with no layer, so the calculation doesn't show which way it moves a threshold.", "threshold_shift_of_all_cells_V": {"mean": -0.092, "standard_error": 0.071, "cells": 126, "mean_from_the_stack_with_no_layer": 0.18}, "r2SCAN": {"vacuum_step_hafnia_less_silica_eV": -1.302, "slab_gap_eV": 3.491, "highest_filled_state_shares": {"O": 0.94, "Si": 0.01, "Hf": 0.01, "Ta": 0.02, "Zr": 0.03}, "lowest_empty_state_shares": {"O": 0.37, "Si": 0.0, "Hf": 0.04, "Ta": 0.58, "Zr": 0.01}, "threshold_shift_V": -0.489, "largest_force_left_eV_per_angstrom": 0.046, "dopants": {"Ta": {"effective_coordination_number": 5.22, "oxygen_bond_angstrom": 1.951, "share_of_its_oxygens_on_Si": 0.33, "share_of_its_oxygens_on_Hf": 0.42}, "Zr": {"effective_coordination_number": 5.35, "oxygen_bond_angstrom": 2.107, "share_of_its_oxygens_on_Si": 0.45, "share_of_its_oxygens_on_Hf": 0.36}}, "Si_O_Si_bridges": 42, "oxygens_on_one_Si": 12, "O_O_bonds": 0}, "structure_from_the_learned_potentials": {"cell_angstrom": [10.5, 10.5, 30.0], "elements": "O O Si O Si O Si O O O O Si O Si O O Si O O O O O O Si O O O O Si O O O Si Si Si O O Si O O Si O Si O O Si Si O O Si O Si Si O Si Si O O O O O O O O O O O Si O O Si Si Hf O O Hf O Hf Hf O O O O O O Hf O Hf O O O O O Hf Hf O Hf Hf O O Hf Hf O O Hf Hf Hf O O Hf O Hf O O O O O O Hf Hf O O O Hf O Hf O O O O O O O O O O O O Hf O O O Hf Hf O O O O Ta Ta O O O O Ta O O O O O Ta Zr O O O O Ta O O Ta Zr", "tags": "111000110001001010101111110011110111101001001100010100001011100110110101222222112212222211212222122111211211212111222212121211211121111121121121111111111111111111111111111", "positions_angstrom": [[7.562, 2.825, 10.721], [3.592, 5.604, 10.093], [0.68, 5.88, 11.026], [10.055, 2.446, 9.214], [4.059, 4.326, 6.264], [10.076, 6.903, 8.055], [3.313, 6.597, 11.367], [4.135, 10.398, 14.232], [9.13, 8.247, 6.177], [6.52, 6.773, 8.019], [8.006, 0.011, 6.109], [4.464, 9.231, 10.848], [5.602, 4.932, 6.198], [1.937, 6.441, 5.956], [1.132, 7.073, 9.97], [5.473, 0.71, 6.846], [6.099, 5.748, 12.372], [7.048, 4.171, 8.25], [7.254, 6.873, 12.494], [9.766, 10.467, 7.962], [8.802, 0.602, 10.526], [3.225, 8.211, 11.116], [3.857, 0.187, 10.363], [2.89, 1.377, 9.74], [5.176, 3.388, 9.583], [9.687, 6.242, 11.516], [3.003, 5.303, 5.418], [2.064, 6.485, 7.581], [9.48, 8.683, 14.171], [5.936, 5.023, 13.809], [2.897, 3.019, 9.954], [4.597, 6.417, 12.324], [3.913, 1.186, 6.69], [8.525, 7.389, 11.644], [6.685, 3.858, 9.855], [5.415, 8.316, 9.902], [1.923, 6.09, 12.09], [9.46, 9.825, 6.472], [6.483, 5.095, 10.919], [7.665, 1.368, 8.303], [1.809, 9.397, 6.213], [8.017, 7.781, 10.128], [6.841, 5.403, 7.195], [6.835, 9.361, 8.222], [9.111, 8.581, 12.57], [0.444, 2.711, 10.546], [6.793, 7.977, 9.077], [0.389, 10.054, 5.688], [3.007, 0.001, 5.981], [5.402, 9.475, 13.776], [3.948, 2.685, 5.972], [3.799, 4.196, 9.319], [1.074, 7.456, 8.416], [0.328, 6.162, 5.651], [9.141, 1.09, 8.978], [9.542, 6.713, 6.529], [6.647, 10.129, 14.587], [3.537, 4.511, 7.744], [5.374, 9.489, 12.179], [9.2, 2.443, 15.568], [0.747, 4.337, 10.521], [3.166, 1.264, 8.136], [1.465, 8.93, 7.776], [9.978, 2.521, 11.842], [3.258, 2.391, 15.362], [2.218, 7.992, 5.451], [8.439, 8.033, 15.215], [5.795, 2.822, 17.085], [8.254, 5.712, 6.416], [1.421, 1.334, 10.476], [6.946, 0.243, 7.352], [8.512, 1.817, 11.628], [9.85, 8.805, 24.145], [2.846, 2.308, 22.576], [8.095, 4.712, 24.572], [8.099, 0.898, 23.056], [9.844, 2.31, 22.573], [4.597, 0.898, 23.06], [4.491, 5.248, 19.05], [4.663, 3.654, 20.328], [2.847, 7.556, 22.56], [1.098, 9.95, 24.577], [6.956, 8.555, 18.393], [8.101, 9.954, 24.577], [9.848, 5.028, 22.757], [6.349, 8.807, 24.149], [6.347, 10.282, 22.767], [1.1, 6.143, 23.04], [1.139, 3.652, 20.647], [2.793, 3.829, 18.599], [4.595, 9.953, 24.582], [1.14, 8.941, 20.77], [9.853, 7.556, 22.557], [2.849, 3.561, 24.158], [6.348, 3.564, 24.153], [8.096, 2.268, 24.529], [2.878, 2.529, 20.436], [9.846, 3.562, 24.155], [9.85, 10.282, 22.761], [8.412, 4.804, 17.023], [4.505, 10.476, 19.058], [8.148, 5.016, 19.029], [4.599, 2.266, 24.533], [4.553, 1.169, 20.87], [6.474, 7.668, 20.31], [1.098, 0.897, 23.055], [9.833, 2.452, 20.408], [1.024, 6.429, 20.945], [1.098, 7.507, 24.515], [9.813, 7.762, 20.455], [1.098, 4.706, 24.573], [1.0, 5.147, 19.284], [1.11, 5.137, 17.13], [2.708, 9.032, 18.751], [6.348, 5.029, 22.752], [8.101, 7.514, 24.511], [6.343, 2.309, 22.573], [2.85, 5.026, 22.759], [2.872, 7.774, 20.507], [8.099, 6.147, 23.038], [4.785, 4.163, 16.882], [4.6, 4.71, 24.573], [4.72, 8.888, 20.292], [2.848, 8.804, 24.147], [1.048, 1.144, 20.929], [8.217, 10.206, 18.909], [1.094, 2.263, 24.53], [4.607, 6.422, 20.858], [10.415, 5.071, 15.013], [6.619, 3.228, 18.448], [6.35, 7.559, 22.559], [4.661, 1.63, 17.44], [8.078, 3.646, 20.523], [2.736, 1.048, 19.053], [8.162, 1.16, 20.881], [9.886, 1.052, 18.937], [4.602, 7.513, 24.511], [6.354, 5.993, 19.035], [6.433, 2.328, 20.406], [2.848, 10.281, 22.764], [8.099, 6.401, 20.872], [1.245, 7.6, 16.96], [4.598, 6.145, 23.038], [1.023, 10.33, 19.327], [2.73, 6.258, 19.219], [9.971, 9.051, 18.846], [4.685, 9.604, 16.972], [5.41, 8.054, 14.563], [8.089, 1.003, 15.045], [2.609, 3.721, 16.627], [7.915, 1.5, 13.097], [9.501, 10.275, 14.525], [2.948, 7.528, 15.106], [9.8, 6.273, 19.041], [9.939, 3.924, 16.467], [9.962, 3.732, 18.689], [7.969, 10.454, 16.799], [4.109, 6.831, 17.331], [6.567, 2.213, 15.82], [1.076, 2.694, 16.668], [1.225, 6.477, 15.43], [6.854, 8.51, 16.267], [6.384, 0.671, 19.175], [2.788, 5.108, 15.288], [0.341, 7.776, 14.371], [8.081, 8.941, 20.608], [3.747, 0.667, 15.885], [6.408, 6.565, 16.312], [2.26, 10.24, 16.355], [3.047, 8.294, 16.89], [4.92, 6.095, 15.225]]}, "structure_after_r2SCAN": {"cell_angstrom": [10.5, 10.5, 30.0], "elements": "O O Si O Si O Si O O O O Si O Si O O Si O O O O O O Si O O O O Si O O O Si Si Si O O Si O O Si O Si O O Si Si O O Si O Si Si O Si Si O O O O O O O O O O O Si O O Si Si Hf O O Hf O Hf Hf O O O O O O Hf O Hf O O O O O Hf Hf O Hf Hf O O Hf Hf O O Hf Hf Hf O O Hf O Hf O O O O O O Hf Hf O O O Hf O Hf O O O O O O O O O O O O Hf O O O Hf Hf O O O O Ta Ta O O O O Ta O O O O O Ta Zr O O O O Ta O O Ta Zr", "tags": "111000110001001010101111110011110111101001001100010100001011100110110101222222112212222211212222122111211211212111222212121211211121111121121121111111111111111111111111111", "positions_angstrom": [[7.604, 2.855, 10.647], [3.609, 5.6, 10.116], [0.716, 5.895, 11.02], [10.055, 2.446, 9.214], [4.059, 4.326, 6.264], [10.076, 6.903, 8.055], [3.372, 6.58, 11.405], [4.383, 10.569, 13.852], [9.13, 8.247, 6.177], [6.52, 6.773, 8.019], [8.006, 0.011, 6.109], [4.502, 9.215, 10.768], [5.602, 4.932, 6.198], [1.937, 6.441, 5.956], [1.176, 7.087, 9.972], [5.473, 0.71, 6.846], [6.22, 5.717, 12.277], [7.048, 4.171, 8.25], [7.301, 6.906, 12.422], [9.766, 10.467, 7.962], [8.821, 0.597, 10.507], [3.309, 8.2, 11.214], [3.843, 0.158, 10.328], [2.89, 1.371, 9.732], [5.178, 3.393, 9.609], [9.723, 6.271, 11.488], [3.003, 5.303, 5.418], [2.064, 6.485, 7.581], [9.652, 8.838, 13.922], [6.136, 4.926, 13.666], [2.903, 3.013, 9.948], [4.669, 6.333, 12.357], [3.913, 1.186, 6.69], [8.566, 7.424, 11.57], [6.695, 3.863, 9.814], [5.346, 8.233, 9.792], [1.956, 6.095, 12.112], [9.46, 9.825, 6.472], [6.553, 5.157, 10.798], [7.665, 1.368, 8.303], [1.809, 9.397, 6.213], [8.042, 7.79, 10.067], [6.841, 5.403, 7.195], [6.835, 9.361, 8.222], [9.117, 8.696, 12.38], [0.47, 2.725, 10.527], [6.793, 7.977, 9.077], [0.389, 10.054, 5.688], [3.007, 0.001, 5.981], [5.615, 9.561, 13.511], [3.948, 2.685, 5.972], [3.803, 4.198, 9.321], [1.074, 7.456, 8.416], [0.328, 6.162, 5.651], [9.141, 1.09, 8.978], [9.542, 6.713, 6.529], [6.88, 10.125, 14.332], [3.537, 4.511, 7.744], [5.616, 9.509, 11.919], [9.316, 2.581, 15.204], [0.778, 4.354, 10.51], [3.166, 1.264, 8.136], [1.465, 8.93, 7.776], [9.996, 2.54, 11.814], [3.396, 2.537, 14.883], [2.218, 7.992, 5.451], [8.726, 8.138, 15.042], [5.901, 2.984, 16.666], [8.254, 5.712, 6.416], [1.425, 1.334, 10.466], [6.946, 0.243, 7.352], [8.537, 1.85, 11.544], [9.99, 8.929, 23.662], [2.987, 2.432, 22.094], [8.236, 4.836, 24.089], [8.239, 1.022, 22.574], [9.985, 2.434, 22.091], [4.738, 1.022, 22.577], [4.633, 5.371, 18.587], [4.789, 3.779, 19.867], [2.987, 7.679, 22.077], [1.239, 10.074, 24.094], [7.028, 8.711, 18.039], [8.242, 10.078, 24.095], [9.989, 5.152, 22.274], [6.489, 8.93, 23.666], [6.487, 10.406, 22.285], [1.24, 6.267, 22.557], [1.276, 3.778, 20.171], [2.925, 3.938, 18.136], [4.735, 10.077, 24.1], [1.28, 9.064, 20.305], [9.994, 7.68, 22.074], [2.989, 3.685, 23.675], [6.488, 3.688, 23.67], [8.236, 2.392, 24.046], [3.007, 2.639, 19.959], [9.987, 3.686, 23.673], [9.99, 10.406, 22.278], [8.543, 4.948, 16.566], [4.649, 10.578, 18.624], [8.285, 5.149, 18.57], [4.74, 2.39, 24.05], [4.687, 1.303, 20.406], [6.594, 7.782, 19.877], [1.239, 1.021, 22.573], [9.984, 2.586, 19.93], [1.164, 6.55, 20.459], [1.238, 7.631, 24.033], [9.95, 7.876, 19.984], [1.239, 4.83, 24.09], [1.142, 5.272, 18.806], [1.247, 5.274, 16.656], [2.84, 9.13, 18.281], [6.489, 5.153, 22.269], [8.241, 7.637, 24.028], [6.484, 2.432, 22.09], [2.99, 5.15, 22.276], [3.001, 7.892, 20.025], [8.239, 6.27, 22.555], [4.929, 4.34, 16.432], [4.74, 4.834, 24.091], [4.833, 9.017, 19.875], [2.988, 8.928, 23.665], [1.194, 1.268, 20.451], [8.349, 10.363, 18.583], [1.234, 2.387, 24.047], [4.737, 6.545, 20.386], [10.556, 5.21, 14.528], [6.73, 3.411, 18.009], [6.49, 7.683, 22.076], [4.714, 1.863, 17.045], [8.225, 3.76, 20.052], [2.87, 1.14, 18.595], [8.298, 1.271, 20.394], [10.032, 1.181, 18.486], [4.742, 7.636, 24.028], [6.49, 6.116, 18.604], [6.551, 2.477, 19.939], [2.988, 10.404, 22.281], [8.246, 6.513, 20.394], [1.412, 7.726, 16.495], [4.739, 6.269, 22.556], [1.16, 10.437, 18.86], [2.872, 6.366, 18.746], [10.079, 9.178, 18.409], [4.824, 9.794, 16.579], [5.521, 8.164, 14.319], [8.235, 1.088, 14.819], [2.732, 3.827, 16.168], [7.852, 1.543, 12.942], [9.694, 10.428, 14.247], [3.088, 7.651, 14.643], [9.942, 6.401, 18.561], [10.07, 4.093, 16.007], [10.101, 3.865, 18.214], [8.123, 10.584, 16.504], [4.268, 7.005, 16.889], [6.658, 2.274, 15.457], [1.195, 2.827, 16.211], [1.378, 6.604, 14.95], [7.032, 8.561, 15.943], [6.502, 0.844, 18.704], [2.934, 5.229, 14.856], [0.538, 7.969, 13.942], [8.22, 9.052, 20.211], [3.913, 0.843, 15.474], [6.605, 6.638, 15.948], [2.422, 10.377, 15.877], [3.188, 8.455, 16.387], [5.064, 6.167, 14.909]]}, "run_times": ["melt and quench of 2 cells with the learned potential PET-MAD, 64 runs (171 atoms): 2,105 to 7,622 s each on 4 vCPUs (AMD EPYC, Intel Xeon).", "r²SCAN relaxation, 127 runs (171 atoms): 131 to 678 s each on 16 vCPUs (AMD EPYC, Intel Xeon).", "HSE06 single point, 4 runs (171 atoms): 549 to 724 s each on 16 vCPUs (AMD EPYC)."]}